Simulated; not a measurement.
{"formula": "NaGeVSe3", "space_group": "P2_1/m", "property": "effective masses", "method": {"name": "r²SCAN+rVV10 without spin–orbit coupling or phonons, as the bare bands' conductivity masses, averaged over each edge's carriers at 300 K", "program": "The DFT code and BoltzTraP2 26.3.1"}, "notes": ["The layers lie in the ab plane.", "A carrier's mass is the harmonic mean over directions.", "The distance to the next band is the least at one k-point, among the states within 0.1 eV of the edge.", "A density-of-states mass is that of one band with both spins which would hold as many carriers.", "The moments are held in their order, which a real crystal may have lost at 300 K. Another order, even of nearly the same energy, can halve or double a heavy mass.", "Coordinates of k are in the reciprocal axes of the conventional cell.", "The remaining notes are on the crystal's structure and ground state.", "r²SCAN+rVV10 can choose the wrong magnetic order, or give one to a crystal that really has none."], "caution": "Some of these results are doubtful; see the notes after them.", "structure": {"cell": {"a": 7.017, "b": 3.779, "c": 10.557, "beta": 102.7}, "sites": [["Na", "2e", 0.0565, 0.25, 0.1814], ["Ge", "2e", 0.3846, 0.25, 0.5578], ["V", "2e", 0.5399, 0.25, 0.1297], ["Se", "2e", 0.2581, 0.25, 0.942], ["Se", "2e", 0.6298, 0.25, 0.7646], ["Se", "2e", 0.7955, 0.25, 0.3592]], "relaxed_in": "r²SCAN+rVV10", "starting_structure": "a calculated one from the Open Quantum Materials Database"}, "values": {"electron_mass_mₑ": 5.1, "electron_masses_by_direction_mₑ": {"along b": 4.0, "at 6° from the normal to the ab plane": 4.2, "at 6° from a": 9.4}, "electron_mass_within_layers_mₑ": 5.6, "electron_density_of_states_mass_mₑ": 5.2, "effective_density_of_conduction_states_at_300_K_per_cm3": 3e+20, "conduction_bottom_at": "zone-boundary point k = (0, 0, 0.5)", "distance_to_the_next_conduction_band_of_its_spin_eV": 0.0, "distance_to_the_conduction_bottom_of_the_other_spin_eV": 0.76, "hole_mass_mₑ": 0.67, "hole_masses_by_direction_mₑ": {"along b": 0.41, "at 4° from c": 0.57, "at 4° from the normal to the bc plane": 3.4}, "hole_mass_within_layers_mₑ": 0.72, "hole_density_of_states_mass_mₑ": 0.84, "effective_density_of_valence_states_at_300_K_per_cm3": 1.9e+19, "valence_top_at": "near k = (0.02, 0.09, 0)", "distance_to_the_next_valence_band_of_its_spin_eV": 0.43, "distance_to_the_valence_top_of_the_other_spin_eV": 0.08}, "ground_state": {"method": "r²SCAN+rVV10", "program": "dft", "energy_above_hull_meV_per_atom": 35, "magnetic_order": "ferromagnetic", "kind_of_order_is_decided_in_this_method": false}, "notes_on_the_results": {"notes": ["HSE06 puts the valence top at Γ, so the holes' masses may differ from these.", "The real crystal may be a metal, without these band edges.", "The remaining notes are on the crystal's structure and ground state.", "The magnetic order is undecided, since the lowest states are too close to rank with confidence.", "Calculated moments can open a gap as narrow as this crystal's in one that is really a metal, as r²SCAN's do in TaSe₂, though a real gap may also be wider."], "on_the_method": {"known_error": "We have no test on magnets or on bands as narrow as its electrons', whose masses depend strongly on the functional, and whose real carriers often hop as small polarons."}}, "run_times": {"this_property": ["r²SCAN+rVV10 single point with band energies, 7 runs (12 atoms, 144 k-points, spin-polarised): from 25 s (bands at 250 k-points) to 78 s (bands at 320 k-points) on 16 vCPUs (Intel Xeon), summing to 5.7 min.", "BoltzTraP2, band interpolation and Boltzmann transport (12 atoms, 5 bands, 768 irreducible k-points): 34 s on 4 vCPUs (AMD EPYC).", "Together these used 93 vCPU-minutes."]}}